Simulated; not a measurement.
{"formula": "CdZn7Se8", "space_group": "F-43m", "property": "orbital make-up of the electronic states", "method": {"name": "r²SCAN, with Löwdin's projections of the states", "program": "our DFT code", "known_error": "In our tests on 61 crystals, our DFT code and VASP agreed within 0.05 eV on a centre and 1 point on a share nine times in ten, but another choice of orbitals often changes a share by 10 to 60% of itself, and typically moves a centre by 0.1 eV, or by 0.3 for an early metal's d and 0.7 for a metal's p."}, "notes": ["Our DFT code projects the states on free atoms' orbitals, made orthogonal by Löwdin's method, and our own script averages over energy, so counts and shares are approximate.", "A shell's centre is the mean energy of the middle 80% of its filled states, over all its element's atoms, and its marks are the means around their 10% and 90% points. Its count includes its share of the bonds, so a formally empty shell has one too.", "In our tests against measurement (in arXiv:1505.05245 and arXiv:2007.11150), r²SCAN put the d states of Zn and Cd 1.6 to 3.2 eV too high.", "Energies are from the valence-band top, and states are counted down to −17 eV. A shell may have gaps between its marks, so its centre is a mean and needn't be a level. Weight in a distant band can pull a mark far out, and the centre too.", "The shares of the highest filled and the lowest empty state are means over any states that are degenerate with them. Those within 0.3 eV can differ, since a flatter band nearby can outweigh that state.", "These states are calculated without spin–orbit coupling, which would split Se 4p.", "The remaining notes are on the crystal's structure and ground state.", "The gap in r²SCAN is typically 20 to 30% too narrow, by our tests."], "caution": "Some of these results are doubtful; see the notes after them.", "values": {"filled_shells": {"Cd 4d": {"electrons_per_atom": 10.0, "centre_eV": -7.92, "lower_mark_eV": -8.0, "upper_mark_eV": -7.6}, "Zn 3d": {"electrons_per_atom": 10.0, "centre_eV": -6.4, "lower_mark_eV": -6.6, "upper_mark_eV": -6.0}, "Se 4p": {"electrons_per_atom": 5.2, "centre_eV": -2.42, "lower_mark_eV": -5.3, "upper_mark_eV": -0.8}}, "shares_within_0.3_eV_of_the_valence_band_top_percent": {"Se 4p": 91, "Zn 3d": 5, "Cd 4d": 1, "the rest": 3}, "shares_within_0.3_eV_of_the_conduction_band_bottom_percent": {"Se 4p": 8, "the rest": 92}, "shares_of_the_highest_filled_state_percent": {"Se 4p": 91, "Zn 3d": 6, "Cd 4d": 1, "the rest": 2}, "shares_of_the_lowest_empty_state_percent": {"the rest": 100}}, "structure": {"cell": {"a": 11.452}, "sites": [["Cd", "4a", 0, 0, 0], ["Zn", "4b", 0.5, 0.5, 0.5], ["Zn", "24g", 0.0007, 0.25, 0.25], ["Se", "16e", 0.3749, 0.3749, 0.3749], ["Se", "16e", 0.8692, 0.8692, 0.8692]], "relaxed_in": "r²SCAN", "starting_structure": "an ordered model of a disordered alloy, made by putting other elements into a structure from the Materials Project or the Crystallography Open Database and relaxing it with the learned potential PET-OMat"}, "ground_state": {"method": "r²SCAN", "program": "our DFT code", "energy_above_hull_meV_per_atom": 12, "magnetic_order": "none"}, "notes_on_the_results": {"notes": ["The rest of the states lies in shells that aren't named, such as most elements' outer s, or in no orbital, as between the atoms. At the conduction-band bottom it is so large that the named shells are a poor description. Most metals' empty p shells aren't projected on, so their neighbours' counts and shares take in part of that weight."]}, "run_times": {"this_property": ["Our DFT code, r²SCAN single point with density of states (16 atoms, 4×4×4 k-mesh, 9×9×9 k-mesh for the density of states): 22 s on 16 vCPUs (AMD EPYC)."]}}